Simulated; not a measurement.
{"material": "amorphous Hf₆₈Ta₂₆Zr₆ oxide", "family": "amorphous high-κ oxides", "design": {"base": "Hf", "second": "Ta", "second_percent": 26, "third": "Zr", "third_percent": 6, "fourth": null, "fourth_percent": 0, "nitrogen": 0}, "nominal_atomic_percent": {"Hf": 21.73, "O": 68.05, "Ta": 8.31, "Zr": 1.92}, "method": "One cell of this glass, which learned potentials quenched from the melt and DFT then relaxed. One cell's values scatter about the glass's. Springs kept the hot anions from pairing. So fast a quench leaves more disorder than a real glass has, and the composition may really crystallise or unmix. VASP then calculated the cells in r²SCAN+rVV10 at one k-point, without spin. A cell counts as relaxed if no force is over 0.15 eV/Å. A learned potential proposes how the ions follow a strain or a field, and directions in which it slides are pinned. That can leave one cell's modulus a fifth too high. The moduli are Voigt's averages, an upper bound. Neighbours are counted within 1.32 times the cation's usual distance to its three nearest anions, and their means are over the cations. The mean bond length averages each kind of bond's median. The formation energy is from the elements' crystals and molecules, whose runs had their own cutoff and k-meshes, with no correction. The electrons' responses are plain r²SCAN's. The spectrum is of independent electrons on a finer mesh, with the empty bands raised by HSE06's shift. Tauc's line is fitted where α is 30,000 to 200,000 per cm, and no gap is given where it ends well below the cells' lowest transitions. The index is at 633 nm, from ε∞ in a finite field, with that spectrum's dispersion.", "check_against_measurements": {"summary": "Against measurements on dense films and bulk glasses of oxides and oxynitrides, this method's mean error, and its root-mean-square error in a change, were: density 1% low and 5% (45 cases); Young's modulus 18% low and 21% (29 cases); index 1% high and 3% (34 cases); dielectric constant κ 3% low and 37% (76 cases); Tauc gap 13% low and 23% (31 cases, and 1 with no value). Over amorphous materials of all sorts, they were 1% high and 2% for 50 bond lengths, and 1% high and 13% for 53 coordination numbers. No formation energy or thermal conductivity was compared.", "properties": {"density": {"bar": "met", "least_change_taken_as_resolved": "12%"}, "Young's modulus": {"bar": "missed, with an error in a change of 21% (23% among films), against a bar of 11% and 64% for predicting no change", "least_change_taken_as_resolved": "26%"}, "refractive index": {"bar": "missed, with an error in a change of 4.1% among films, against a bar of 3.5% and 19% for predicting no change", "least_change_taken_as_resolved": "7%"}, "dielectric constant κ": {"bar": "missed, with an error in a change of 37% (45% among films), against a bar of 15% and 90% for predicting no change", "least_change_taken_as_resolved": "57%"}, "Tauc gap": {"bar": "missed, with an error in a change of 23%, against a bar of 9% and 39% for predicting no change", "least_change_taken_as_resolved": "26%"}, "mean bond length": {"bar": "missed, with an error in a change of 2.7% among films, against a bar of 2% and 22% for predicting no change", "least_change_taken_as_resolved": "4%"}, "mean coordination number": {"bar": "missed, with an error in a change of 13% (15% among films), against a bar of 10% and 69% for predicting no change", "least_change_taken_as_resolved": "17%"}}}, "atoms_in_the_cell": {"Hf": 21, "O": 66, "Ta": 8, "Zr": 2}, "density_g_per_cm3": 8.966, "youngs_modulus_gpa": 155.146, "mean_coordination": 6.323, "mean_bond_length_angstrom": 2.081, "formation_energy_ev_per_atom": -3.549, "static_dielectric_constant": 17.72, "refractive_index": 2.122, "tauc_gap_ev": 4.843, "bulk_modulus_gpa": 125.618, "shear_modulus_gpa": 59.941, "electronic_dielectric_constant": 4.355, "hse06_gap_between_levels_at_gamma_ev": 4.863, "failures": [], "structure_from_the_learned_potential": {"cubic_cell_side_angstrom": 10.639, "positions_angstrom": {"Hf": [[2.54, 1.22, 0.502], [7.909, 6.678, 5.584], [7.742, 0.628, 2.846], [10.355, 8.627, 4.214], [0.718, 3.173, 8.943], [10.215, 1.575, 5.82], [7.077, 7.737, 2.025], [7.735, 2.278, 8.227], [4.234, 6.345, 0.19], [5.065, 8.104, 8.044], [4.795, 0.985, 4.483], [2.403, 3.285, 5.094], [7.074, 5.332, 10.08], [1.733, 8.825, 9.194], [2.108, 4.708, 1.417], [10.522, 4.934, 3.818], [5.37, 5.493, 3.679], [2.994, 8.506, 2.803], [2.282, 10.061, 5.825], [5.303, 3.327, 1.425], [3.909, 1.288, 8.111]], "O": [[1.675, 5.613, 5.883], [6.723, 7.012, 3.843], [9.614, 3.761, 2.483], [0.514, 7.465, 10.179], [2.382, 10.296, 7.925], [5.654, 2.283, 8.176], [2.745, 5.231, 10.262], [8.359, 0.789, 6.847], [7.179, 9.782, 1.466], [9.14, 5.239, 0.139], [10.205, 6.686, 5.034], [6.336, 3.72, 3.198], [1.797, 4.354, 3.42], [5.64, 10.015, 7.55], [9.125, 1.315, 1.313], [3.723, 2.456, 3.858], [5.759, 1.173, 1.987], [0.656, 3.392, 0.381], [7.993, 7.419, 0.073], [4.007, 4.856, 5.119], [4.277, 6.117, 7.26], [9.335, 2.913, 9.416], [0.876, 7.917, 7.554], [3.385, 10.199, 1.49], [5.938, 2.575, 5.608], [3.485, 8.014, 9.56], [8.545, 3.198, 6.514], [0.653, 4.985, 8.218], [9.412, 10.174, 3.099], [6.51, 7.725, 6.652], [8.525, 8.603, 5.196], [8.548, 1.941, 4.182], [0.923, 9.03, 2.437], [5.046, 8.466, 1.83], [3.547, 8.391, 6.589], [1.632, 1.392, 5.344], [3.388, 3.128, 7.037], [5.754, 6.709, 9.398], [8.523, 4.997, 4.418], [9.121, 7.58, 2.476], [0.164, 10.108, 5.5], [0.371, 5.886, 1.92], [6.996, 4.34, 8.339], [9.535, 9.367, 0.286], [5.958, 9.205, 9.986], [8.33, 9.016, 8.183], [1.818, 8.173, 4.683], [1.195, 10.317, 10.512], [0.219, 3.466, 5.182], [6.633, 10.596, 4.419], [3.329, 2.869, 1.188], [3.539, 10.068, 4.116], [1.125, 1.189, 1.973], [4.158, 4.946, 2.116], [2.79, 6.952, 1.573], [7.349, 3.399, 0.595], [5.222, 4.44, 10.406], [4.064, 7.131, 4.038], [3.952, 0.686, 6.203], [2.387, 2.073, 9.292], [7.707, 0.699, 9.597], [6.252, 6.046, 1.42], [8.965, 6.267, 7.284], [0.207, 1.866, 7.599], [4.375, 0.682, 10.146], [6.439, 5.086, 5.636]], "Ta": [[9.875, 6.938, 0.746], [9.26, 3.201, 0.778], [0.158, 6.304, 7.027], [7.925, 9.521, 9.865], [5.225, 10.185, 0.852], [3.23, 6.699, 5.707], [10.619, 10.46, 1.513], [7.544, 3.411, 4.938]], "Zr": [[5.181, 4.158, 7.062], [7.307, 9.764, 6.443]]}}, "structure_relaxed_by_dft": {"cubic_cell_side_angstrom": 10.602, "positions_angstrom": {"Hf": [[2.535, 1.209, 0.51], [7.87, 6.668, 5.582], [7.72, 0.638, 2.832], [10.311, 8.594, 4.206], [0.748, 3.158, 8.913], [10.178, 1.574, 5.796], [7.05, 7.696, 2.028], [7.715, 2.275, 8.208], [4.205, 6.317, 0.173], [5.027, 8.091, 8.025], [4.783, 0.996, 4.44], [2.386, 3.279, 5.075], [7.053, 5.326, 10.041], [1.706, 8.815, 9.161], [2.102, 4.678, 1.414], [10.478, 4.933, 3.799], [5.349, 5.467, 3.668], [2.981, 8.463, 2.786], [2.28, 10.034, 5.79], [5.29, 3.321, 1.411], [3.909, 1.262, 8.074]], "O": [[1.649, 5.585, 5.863], [6.689, 6.993, 3.845], [9.561, 3.746, 2.484], [0.542, 7.416, 10.132], [2.386, 10.26, 7.887], [5.637, 2.281, 8.155], [2.722, 5.193, 10.205], [8.33, 0.783, 6.833], [7.157, 9.739, 1.459], [9.109, 5.221, 0.15], [10.154, 6.67, 5.038], [6.331, 3.692, 3.188], [1.794, 4.355, 3.41], [5.589, 10.014, 7.537], [9.114, 1.297, 1.304], [3.72, 2.476, 3.826], [5.728, 1.159, 1.999], [0.663, 3.349, 0.394], [7.954, 7.387, 0.066], [3.988, 4.842, 5.107], [4.247, 6.108, 7.245], [9.324, 2.905, 9.375], [0.882, 7.908, 7.513], [3.36, 10.121, 1.454], [5.915, 2.566, 5.59], [3.458, 8.005, 9.531], [8.533, 3.18, 6.499], [0.645, 4.976, 8.208], [9.364, 10.127, 3.097], [6.479, 7.717, 6.644], [8.481, 8.585, 5.183], [8.535, 1.926, 4.169], [0.908, 8.974, 2.426], [5.03, 8.399, 1.809], [3.548, 8.377, 6.543], [1.614, 1.389, 5.282], [3.354, 3.125, 7.023], [5.731, 6.692, 9.363], [8.491, 4.995, 4.411], [9.082, 7.539, 2.493], [0.164, 10.072, 5.484], [0.367, 5.868, 1.913], [6.98, 4.33, 8.305], [9.519, 9.265, 0.302], [5.946, 9.162, 9.936], [8.326, 8.996, 8.144], [1.814, 8.125, 4.658], [1.156, 10.316, 10.462], [0.213, 3.468, 5.163], [6.618, 10.565, 4.406], [3.324, 2.862, 1.181], [3.531, 10.034, 4.075], [1.151, 1.166, 2.009], [4.152, 4.943, 2.091], [2.763, 6.913, 1.563], [7.313, 3.362, 0.574], [5.197, 4.432, 10.35], [4.058, 7.102, 4.015], [3.918, 0.711, 6.152], [2.396, 2.042, 9.267], [7.697, 0.7, 9.577], [6.261, 5.987, 1.432], [8.91, 6.257, 7.287], [0.233, 1.854, 7.568], [4.375, 0.677, 10.114], [6.415, 5.066, 5.62]], "Ta": [[9.845, 6.938, 0.745], [9.231, 3.198, 0.762], [0.144, 6.288, 7.016], [7.909, 9.475, 9.832], [5.211, 10.137, 0.847], [3.199, 6.681, 5.677], [10.579, 10.43, 1.523], [7.522, 3.403, 4.92]], "Zr": [[5.147, 4.154, 7.063], [7.257, 9.748, 6.407]]}}, "run_times": ["melt and quench on the learned potential PET-MAD-S 1.6 (with VASP's single points, to correct its pressure), 6 runs (97 to 100 atoms): 3,996 to 7,739 s each on 4 vCPUs (AMD EPYC, Intel Xeon).", "r²SCAN+rVV10 relaxation in VASP, 6 runs (97 to 100 atoms): 358 to 559 s each on 16 vCPUs (AMD EPYC).", "r²SCAN response to a field in VASP, 4 runs (97 to 100 atoms): 1,640 to 1,976 s each on 16 vCPUs (AMD EPYC).", "r²SCAN+rVV10 force constants in VASP, 4 runs (97 to 100 atoms): 487 to 813 s each on 16 vCPUs (AMD EPYC, Intel Xeon).", "r²SCAN+rVV10 elastic constants in VASP, 6 runs (97 to 100 atoms): 930 to 1,490 s each on 16 vCPUs (AMD EPYC, Intel Xeon).", "HSE06 levels in VASP, 4 runs (97 to 100 atoms): 274 to 375 s each on 16 vCPUs (AMD EPYC).", "r²SCAN optical spectrum in VASP, 4 runs (97 to 100 atoms): 541 to 926 s each on 16 vCPUs (AMD EPYC, Intel Xeon)."]}